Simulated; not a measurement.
{"formula": "TmNi2SbO6", "space_group": "R3", "property": "band gap", "method": {"name": "HSE06, without phonons or spin–orbit coupling, but for the values that name the coupling", "program": "our DFT code", "known_error": "In our tests on 44 magnetic insulators of 3d metals, HSE06 missed the measured gap, mostly an edge of absorption, by 0.7 eV on average, and was usually too wide."}, "notes": ["The least direct gap is taken within one spin.", "HSE06's band edges were sought on its k-mesh, at points where the ground state's bands lie at or near their edges, and where its own levels pointed to a narrower gap. So a place that symmetry doesn't fix is usually taken from those bands, and is only rough.", "Real 4f levels can lie within the gap, and absorb light below it.", "Excitations within a partly filled d shell can absorb light far below this gap.", "That is with the moments along c, and is only an estimate, since a magnet's band edges may be other states in the two methods.", "Coordinates of k are in the reciprocal axes of the conventional cell.", "The remaining notes are on the crystal's structure and ground state.", "Tm is calculated as trivalent, with its 4f electrons held in the core, so their moment and levels are left out. Its PAW file is pslibrary's, regenerated with an added f projector that was set by agreement with VASP.", "Tm's empty 4f level may really lie below the conduction band, and narrow the gap.", "The ground state's values with spin–orbit coupling are our DFT code's without it, plus the changes that VASP finds in r²SCAN+U, since our DFT code can't add it with our PAW files that hold 4f electrons in the core.", "r²SCAN+U can choose the wrong magnetic order, or give one to a crystal that really has none."], "values": {"band_gap_eV": 4.23, "gap_type": "between opposite spins", "valence_top_at": "near k = (0.42, 0.13, 0.24)", "conduction_bottom_at": "Γ", "least_direct_gap_eV": 4.31, "least_direct_gap_at": "Γ", "band_gap_with_spin_orbit_eV": 4.19, "sizes_of_the_largest_moments_within_atomic_spheres_μB": {"Ni": 1.7}}, "structure": {"cell": {"a": 5.247, "c": 14.275}, "sites": [["Tm", "3a", 0, 0, 0], ["Ni", "3a", 0, 0, 0.2046], ["Ni", "3a", 0, 0, 0.7103], ["Sb", "3a", 0, 0, 0.5096], ["O", "9b", 0.0091, 0.3552, 0.7771], ["O", "9b", 0.0547, 0.6869, 0.2697]], "relaxed_in": "r²SCAN+U (U = 2.4 eV on Ni)", "starting_structure": "a calculated one from the Alexandria database"}, "ground_state": {"method": "r²SCAN+U", "program": "our DFT code", "energy_above_hull_meV_per_atom": 27, "band_gap_eV": 3.24, "band_gap_with_spin_orbit_eV": 3.2, "magnetic_order_without_4f_moments": "ferrimagnetic"}, "notes_on_the_results": {"notes": ["The valence top is in the spin of the positive moments, and the conduction bottom in the other.", "The gap with spin–orbit coupling is HSE06's, less the 0.04 eV that the coupling takes from the gap in VASP's r²SCAN+U on this structure.", "The remaining notes are on the crystal's structure and ground state.", "Its opposed Ni moments are equal, as in an antiferromagnet, and it counts as ferrimagnetic only because no symmetry relates their sites."]}, "run_times": {"this_property": ["Our DFT code, HSE06 single point with band energies (10 atoms, 4×4×4 k-mesh, bands at 3 k-points, spin-polarised): 93 s on 16 vCPUs (Intel Xeon)."]}}